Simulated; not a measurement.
{"formula": "Cs2Li2PaSe4", "space_group": "C2/m", "property": "refractive index and optical absorption", "method": {"name": "r²SCAN+rVV10 by independent particles, moved to HSE06's gap, without excitons, local fields, phonons or spin–orbit coupling", "program": "dft", "known_error": "We have no test on magnets, and in our tests on 54 other crystals with direct gaps over 1.2 eV, it missed the refractive index measured below the gap by 3% on average."}, "notes": ["Spin–orbit coupling, which is left out, splits a partly filled f shell, and may change the gap and this spectrum markedly.", "The onsets share the error of HSE06's gap. We have no test on such magnets, and in our tests on four magnetic dioxides of actinides HSE06 missed the measured gap by 0.3 eV on average.", "The remaining notes are on the crystal's structure and ground state.", "Few compounds of Pa have been made, so a missing competing phase is likelier than usual.", "A partly filled 5f shell has several states in r²SCAN, and a calculation can end in one that is up to 0.1 eV per atom above the lowest, with another gap and another ranking of the magnetic orders.", "r²SCAN puts the filled 5f levels of protactinium too high and the empty ones too low, so the real gap may be much wider than r²SCAN's.", "With spin–orbit coupling a gap in r²SCAN+rVV10 is usually too narrow, so it needn't be nearer the real one than the gap without.", "r²SCAN+rVV10 can choose the wrong magnetic order, or give one to a crystal that really has none."], "caution": "Some of these results are doubtful; see the notes after them.", "structure": {"cell": {"a": 15.706, "b": 4.332, "c": 8.205, "beta": 108.75}, "sites": [["Cs", "4i", 0.1397, 0, 0.563], ["Li", "4i", 0.319, 0, 0.0139], ["Pa", "2a", 0, 0, 0], ["Se", "4i", 0.191, 0, 0.1529], ["Se", "4i", 0.4823, 0, 0.223]], "relaxed_in": "r²SCAN+rVV10", "starting_structure": "a calculated one from the Alexandria database"}, "values": {"refractive_index_at_long_wavelengths": 2.11, "electronic_permittivity": 4.45, "refractive_index_at_589_nm": 2.19, "refractive_index_at_589_nm_by_polarisation": {"along c": 2.13, "at 3° from b": 2.22, "nearly perpendicular to the bc plane": 2.23}, "birefringence_at_long_wavelengths": 0.075, "birefringence_at_589_nm": 0.096, "abbe_number": null, "onset_of_direct_absorption_at_1_per_μm_eV": 3.12, "onset_above_band_gap_eV": 0.9, "onset_of_direct_absorption_at_10_per_μm_eV": 4.43, "direct_absorption_at_589_nm_per_μm": 0, "efficiency_of_an_ideal_solar_cell_0.5_μm_thick_by_direct_absorption_percent": 5.7}, "ground_state": {"method": "r²SCAN+rVV10", "program": "dft", "energy_above_hull_meV_per_atom": 0, "magnetic_order": "antiferromagnetic"}, "notes_on_the_results": {"notes": ["Every transition is moved up by 1.35 eV, which makes the least direct gap 2.23 eV, as in HSE06. That is also its band gap, to within 0.02 eV.", "The transition across r²SCAN+rVV10's least direct gap is forbidden or nearly so: its Kane energy 2|p|²/m is under 0.01 eV. No transition at that point up to 3.0 eV higher has a mean Kane energy of 1 eV.", "Direct absorption that is under 1 per μm, but can still matter in a thick piece, begins at the least direct gap of 2.23 eV.", "Some polarisation reaches 1 per μm at 2.55 eV, and each has done so by 3.17 eV. But they don't all reach it at once until 4.10 eV.", "Up to 9 eV, the mean ε₂, smoothed by 0.1 eV, has peaks of 0.22 at 3.5 eV, 4.8 at 5.4 eV, 5.6 at 6.5 eV and 6.6 at 7.7 eV.", "The mean index rises by 0.0748 from 656 to 486 nm, for an Abbe number of 16.0, which doesn't count, since the crystal absorbs at or near those wavelengths.", "Sunlight (AM1.5G) offers 10.3 mA/cm² above the band gap of 2.22 eV, of which a film 500 nm thick on a mirror, with no reflection at its front, absorbs 3.3. With only the radiative loss of a perfect absorber with that gap, a film's efficiency would be 5.7%. That is as uncertain as the absorption near the edge.", "The shift exceeds the gap that it corrects, so the strength of the absorption near the edge is uncertain. Where that absorption is strong, the index is uncertain too, even at long wavelengths. In a magnet one shift for all transitions is crude, and those within an ion's own shell, which colour many such crystals, are missing. With Pa, spin–orbit coupling could lower the edge by anything from almost nothing to about 1.2 eV, and no value from this spectrum is corrected for that. If p, d or f levels of Pa form a band edge, spin–orbit coupling mixes them, which can brighten a weak or forbidden transition, though not one that parity forbids, and can shrink the spread between polarisations. r²SCAN+rVV10 misplaces the f levels of Pa, so the transitions from or to them are unreliable.", "The remaining notes are on the crystal's structure and ground state.", "The ground state's moments on protactinium are the spins alone, without the orbital moments that spin–orbit coupling brings. The real moments on protactinium, and their order, may be quite different, or they may vanish."]}, "run_times": {"this_property": ["HSE06 single point with band energies, 2 runs (18 atoms, 18 k-points, bands at 9 k-points, spin-polarised): 5.4 to 6.0 min each on 32 vCPUs (AMD EPYC).", "PBEsol+U single point, 2 runs (18 atoms, 8 k-points, spin-polarised): 33 s to 1.8 min each on 4 vCPUs (Intel Xeon).", "PBEsol+U single point (18 atoms, 8 k-points, spin-polarised): 93 s on 16 vCPUs (Intel Xeon).", "PBEsol+U search for the lowest filling of the orbitals (18 atoms, 8 k-points, spin-polarised, light settings): 7.9 min on 4 vCPUs (Intel Xeon).", "r²SCAN+rVV10 single point with independent-particle optics, 2 runs (18 atoms, 80 k-points, spin-polarised): 88 s (1 k-point for the optics, 53 empty bands) and 45 min (117 empty bands, k·p interpolation between the k-points) on 16 vCPUs.", "Together these used 20 vCPU-hours."]}}